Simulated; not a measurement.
{"formula": "SnSe2", "space_group": "P-3m1", "property": "relaxed structure and ground state", "method": {"name": "vdW-DF-cx", "program": "VASP 6.6.1", "in_general": "The crystal is relaxed with density functional theory in VASP, a plane-wave PAW code, using vdW-DF-cx, a nonlocal van der Waals functional, with spin. DFT starts from a learned potential's guess (PET-MAD or PET-OMat) where that lies near the starting structure, and from the starting structure too where the guess goes far. A few collinear magnetic orders are tried wherever a moment survives, and the relaxation keeps the starting symmetry unless such an order lowers it. All this is at 0 K, for perfectly ordered crystals, without zero-point energy, spin–orbit coupling or a Hubbard U. VASP gives the energies, forces and stresses, and our own optimiser moves the atoms and the cell, with the stress corrected for the finite cutoff."}, "structure": {"cell": {"a": 3.835, "c": 6.051}, "sites": [["Sn", "1a", 0, 0, 0], ["Se", "2d", "1/3", "2/3", 0.2639]], "relaxed_in": "vdW-DF-cx", "starting_structure": "a measured one from the Crystallography Open Database", "before_relaxation": {"space_group": "P-3m1", "cell": {"a": 3.811, "c": 6.136}, "sites": [["Sn", "1a", 0, 0, 0], ["Se", "2d", "1/3", "2/3", 0.249]]}}, "values": {"volume_Å3_per_atom": 25.69, "density_g_per_cm3": 5.96, "formation_energy_eV_per_atom": -0.343, "band_gap_eV": 0.31, "least_direct_gap_eV": 0.8, "magnetic_order": "none"}, "measured": ["Measured at an unlisted temperature: a = 3.811 Å and c = 6.136 Å (Liu and Chang, Journal of Alloys and Compounds, 1992; COD 1548807). The relaxed volume is 0.1% smaller. In the measured cell, the relaxed fractional coordinates put every atom within 0.10 Å of its measured place."], "notes_on_the_results": {"notes": ["Relaxed SnSe₂: space group P-3m1, 3 atoms in the primitive cell, 25.69 Å³ per atom, 5.96 g/cm³", "Neighbours: Sn has 6 Se at 2.73 Å [SnSe₆ octahedron]. Se has 3 Sn at 2.73 Å. The shortest Sn–Sn distance is 3.83 Å.", "The strongest bonds, judged by their lengths, form layers, and the shortest contact between those is Se–Se at 3.61 Å.", "Formation energy: −0.343 eV per atom, from white Sn (space group I4_1/amd; vdW-DF-cx puts this form 56 meV per atom lower than grey Sn) and trigonal Se (space group P3_121).", "Magnetism: no moments survive from a start with parallel spins.", "Band gap (vdW-DF-cx): 0.31 eV, indirect, from a point near k = (0.07, 0.07, 0) to a point near k = (0, 0.43, 0.35). The least direct gap is 0.80 eV, at Γ. Here k is in the reciprocal axes of the conventional cell."]}, "run_times": {"this_calculation": ["VASP, vdW-DF-cx single point (3 atoms, 75 k-points, spin-polarised, light settings): 1.7 min on 16 vCPUs (AMD EPYC).", "The learned potential PET-OMat, finite-difference Hessian to precondition DFT's relaxation, 3 runs (3 atoms): 7 to 9 s each on 4 vCPUs (Intel Xeon), summing to 25 s.", "VASP, vdW-DF-cx relaxation, 3 runs (3 atoms): from 37 s (144 k-points, 3 steps) to 72 s (144 k-points, 6 steps) on 16 vCPUs, summing to 2.8 min.", "VASP, vdW-DF-cx single point with band energies (3 atoms, 288 k-points, bands at 266 k-points): 50 s on 16 vCPUs (AMD EPYC).", "Together these used 86 vCPU-minutes."]}}